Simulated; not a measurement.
{"formula": "Fe3Al2Si3", "space_group": "P-1", "property": "self-trapping of a carrier as a small polaron", "of": {"carrier": "electron"}, "method": {"name": "r²SCAN supercell at one k-point, searched from several distortions in PBEsol, with the carrier's self-interaction avoided by taking its energy from an orbital of the distorted, neutral cell and its forces from a run with a twentieth of it", "program": "VASP 6.6.1, with our DFT code for the permittivities", "known_error": "In 34 cases in oxides and halides, of which only three were free holes, it agreed with measurement on whether a carrier traps itself."}, "notes": ["A starting distortion around a single atom was calculated for Fe, and for no other element. The ions of Fe are kept low-spin, and the method hasn't been tested on them.", "Only a few of the crystal's bonds and sites were distorted, so a trap elsewhere isn't ruled out.", "The remaining notes are on the crystal's structure and ground state.", "In an intermetallic compound, boride, carbide or silicide of a transition metal, the gap in r²SCAN can be too wide as well as too narrow."], "values": {"trapping_energy_eV": 0.0}, "structure": {"cell": {"a": 4.561, "b": 6.27, "c": 7.392, "alpha": 101.84, "beta": 106.79, "gamma": 100.59}, "sites": [["Fe", "2i", 0.0392, 0.2913, 0.4143], ["Fe", "2i", 0.1345, 0.3181, 0.0569], ["Fe", "2i", 0.3645, 0.028, 0.2328], ["Al", "2i", 0.0505, 0.6443, 0.272], ["Al", "2i", 0.4135, 0.6749, 0.0511], ["Si", "2i", 0.1802, 0.9771, 0.8876], ["Si", "2i", 0.2752, 0.0411, 0.5322], ["Si", "2i", 0.4582, 0.587, 0.6521]], "relaxed_in": "r²SCAN", "starting_structure": "a measured one from the Crystallography Open Database"}, "ground_state": {"method": "r²SCAN", "program": "our DFT code", "energy_above_hull_meV_per_atom": 0, "magnetic_order": "none"}, "notes_on_the_results": {"notes": ["The supercell has 80 atoms, and its images lie 9.9 Å apart. In that cell, at one mean-value k-point, away from Γ, VASP relaxed five starting distortions with PBEsol, in which none bound the electron, and then the likeliest of them with r²SCAN. In r²SCAN, at that k-point, the undistorted cell's lowest empty orbital is 94% on Fe and 5% on Si, counting only what lies within spheres about the atoms, which would miss much of it if it is s-like.", "No self-trapped electron was found. From the likeliest starting structure it spread too far to count as localised in both functionals, even when the forces that it exerts on the atoms were artificially increased. So the trapping energy is given as 0. A large polaron, wider than the cell, isn't ruled out."]}, "run_times": {"this_property": ["Our DFT code, r²SCAN single point (16 atoms, 60 k-points): 6 s on 4 vCPUs (AMD EPYC).", "Our DFT code, r²SCAN DFPT permittivity and Born charges with their ground state (16 atoms, 45 k-points): 81 s on 16 vCPUs (AMD EPYC).", "Our DFT code, r²SCAN DFPT Γ-point phonons with their ground state (16 atoms, 45 k-points): 42 s on 16 vCPUs (Intel Xeon)."]}}